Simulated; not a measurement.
{"pair": "Ta–Hg", "atomic_numbers": [73, 80], "series": ["Short-range repulsion between Ta and another atom", "Short-range repulsion between Hg and another atom"], "about": "The energy of two neutral atoms as they're pushed together, over that of the separate atoms in the same method. It sets how an ion scatters and slows in plasma etching, sputtering and implantation. Each value is that of the lowest electronic state found with the nuclei at rest. A real collision can be too fast to stay in that state, and can eject electrons, and in a solid the neighbours change the last few eV.", "method": "All-electron calculations in PySCF, spin-unrestricted, with scalar relativity (spin-free X2C), Gaussian nuclei, density fitting and no spin–orbit coupling. The basis is Dyall's uncontracted all-electron triple-zeta one, to which we added even-tempered diffuse functions, and d and f functions in its gaps. It has no counterpoise correction. Of the functionals, r²SCAN is the main one, and only ωB97M-V has a term for dispersion.", "search": "At each distance r²SCAN searched the spins and the numbers of filled σ, π, δ and φ orbitals, in the like double-zeta basis, with real orbitals and the symmetry C2v. It moved one electron at a time, tried the neighbouring distances' configurations and orbitals, and tried opposite spins on the two atoms. The other methods ranked up to twelve of its configurations within 2 eV of its lowest, in that basis. Its own lowest few and each of theirs were then run in the triple-zeta basis, where each method gives its lowest. They all start from r²SCAN's orbitals, so they can miss a state that it puts higher or lacks, as where Hartree–Fock would part the two spins further, or slide into another of the same symmetry. No solution's stability was tested, so one may be a saddle point, and too high. For each free atom, up to eight within 2 eV were run in every method. A d-block atom was also run from every high-spin filling of its s and d orbitals, and of their hybrids. Under about 100 eV, Hartree–Fock then made a like search of its own for the pair, and gives the lower of its two results. MP2 and CCSD(T) weren't run on that search's states.", "correlated_methods": "CCSD(T) is unrestricted MP2 in the triple-zeta basis, plus the difference between CCSD(T) and MP2 in the double-zeta one, without its highest empty orbitals. For the pair it's the lowest over the configurations that are lowest in r²SCAN, ωB97M-V or MP2. A run with an amplitude over 0.6 has broken down, and isn't counted, for the pair or for an atom. CCSD(T) also needs the same Hartree–Fock determinant in both bases. So under 100 eV it isn't given where a jump in the difference between their MP2 correlation energies suggests otherwise, as at about 0.2% of points. MP2 and CCSD(T) correlate the outer 37 of the 153 electrons, and are given only at distances where a gap still lies between those and the rest. In MP2 tests of four heavy pairs that freeze shallow shells, that raised the repulsion by up to 4% at 20 to 110 eV, and by up to 16% at a few eV.", "formulas": "ZBL, Kr–C and Molière aren't calculations of this pair. They're the general screened Coulomb formulas that simulators of sputtering and implantation use, with the last two on Firsov's screening length, as in SDTrimSP's manual (Mutzke et al., report IPP 2019-02).", "numerical_checks": "A sample of 89 pairs was searched again, about twice as widely. Atoms with open d shells are the hardest to search, and there is one such atom in 39 of those pairs, and two in 14. Of the sample's 1845 distances, the second search was over 0.05 eV lower at 5 (at worst by 0.08 eV, for Mg–La at 2.2 Å, or 4% of its energy of 2.11 eV), and the first at 4 (at worst by 0.12 eV, for Br–Zr at 2 Å, or 7.1% of its energy of -1.67 eV). At 24 test geometries of 12 pairs, a much finer grid, exact integrals on the same density, and dropping fewer nearly dependent functions each moved r²SCAN's repulsion by at most 0.004 eV, and at most 0.7%.", "lab_check": "This sort of pair hasn't been checked against measurements, which we have only for pairs of noble gases. Pairs of noble gases missed our check against 26 curves of 14 pairs, which were fitted to the scattering of fast beams between 1954 and 1974, and mostly come from one review (Leonas, Sov. Phys. Usp. 15, 266 (1973)). At the middles of those curves, from 0.4 to 78 eV, r²SCAN's closest approach is off by a mean 5.4% (the mark was 5%, the signed mean is +3.7% and the worst 13%), CCSD(T)'s by 5.4% and the ZBL formula's by 9.7%. In its changes between pairs, of a mean 0.61 Å, r²SCAN is off by 21% (the mark was a third), with the right sign in 219 of the 222 over 0.1 Å.", "doubts": ["All the methods lack spin–orbit coupling, which is strong in Ta. In rough tests of six pairs with W, Pt, Pb or Bi (smeared r²SCAN without spin, in the double-zeta basis), it raised the repulsion by 8 to 48% at 2 to 5 eV, and moved it by up to 5% near 35 eV, and by at most 0.6% over 200 eV. So the last few eV are probably too low, and the free atom's spin needn't be the real one's.", "Some of these results are doubtful; see the notes after them."], "free_atoms_in_r²SCAN": {"Ta": {"spin": 3, "highest_filled_level_eV": -4.72}, "Hg": {"spin": 0, "highest_filled_level_eV": -7.01}}, "energies_eV": [{"distance_Å": 0.45, "r²SCAN": 7702.6, "LDA": 7684.0, "PBE0": 7696.8, "ωB97M-V": 7701.3, "Hartree–Fock": 7705.3, "ZBL": 8968.9, "Kr–C": 7341.5, "Molière": 9429.4}, {"distance_Å": 0.5, "r²SCAN": 5399.2, "LDA": 5384.1, "PBE0": 5394.9, "ωB97M-V": 5398.6, "Hartree–Fock": 5401.2, "ZBL": 6420.9, "Kr–C": 5169.4, "Molière": 6824.7}, {"distance_Å": 0.6, "r²SCAN": 2750.5, "LDA": 2740.9, "PBE0": 2748.0, "ωB97M-V": 2750.5, "Hartree–Fock": 2749.8, "ZBL": 3469.7, "Kr–C": 2704.1, "Molière": 3687.8}, {"distance_Å": 0.7, "r²SCAN": 1517.5, "LDA": 1510.2, "PBE0": 1515.9, "ωB97M-V": 1517.8, "Hartree–Fock": 1517.7, "ZBL": 1977.3, "Kr–C": 1490.8, "Molière": 2052.3}, {"distance_Å": 0.8, "r²SCAN": 875.1, "LDA": 869.5, "PBE0": 874.3, "ωB97M-V": 875.8, "Hartree–Fock": 876.6, "ZBL": 1172.9, "Kr–C": 852.5, "Molière": 1166.4}, {"distance_Å": 0.9, "r²SCAN": 521.7, "LDA": 517.4, "PBE0": 521.4, "ωB97M-V": 522.7, "Hartree–Fock": 523.8, "MP2": 520.7, "CCSD(T)": 522.5, "ZBL": 718.8, "Kr–C": 500.2, "Molière": 673.4}, {"distance_Å": 1.0, "r²SCAN": 320.3, "LDA": 316.9, "PBE0": 320.3, "ωB97M-V": 321.4, "Hartree–Fock": 322.7, "MP2": 319.3, "CCSD(T)": 321.1, "ZBL": 452.8, "Kr–C": 299.0, "Molière": 393.7}, {"distance_Å": 1.1, "r²SCAN": 201.4, "LDA": 198.6, "PBE0": 201.6, "ωB97M-V": 202.5, "Hartree–Fock": 204.0, "MP2": 200.5, "CCSD(T)": 202.3, "ZBL": 292.4, "Kr–C": 181.2, "Molière": 232.5}, {"distance_Å": 1.2, "r²SCAN": 129.1, "LDA": 126.7, "PBE0": 129.3, "ωB97M-V": 130.2, "Hartree–Fock": 131.7, "MP2": 128.3, "CCSD(T)": 130.0, "ZBL": 193.0, "Kr–C": 111.0, "Molière": 138.4}, {"distance_Å": 1.3, "r²SCAN": 84.01, "LDA": 81.87, "PBE0": 84.27, "ωB97M-V": 85.05, "Hartree–Fock": 86.75, "MP2": 83.37, "CCSD(T)": 84.98, "ZBL": 130.0, "Kr–C": 68.55, "Molière": 83.01}, {"distance_Å": 1.4, "r²SCAN": 55.3, "LDA": 53.4, "PBE0": 55.61, "ωB97M-V": 56.36, "Hartree–Fock": 58.16, "MP2": 54.78, "CCSD(T)": 56.33, "ZBL": 89.11, "Kr–C": 42.63, "Molière": 50.07}, {"distance_Å": 1.5, "r²SCAN": 36.67, "LDA": 34.98, "PBE0": 37.03, "ωB97M-V": 37.76, "Hartree–Fock": 39.61, "MP2": 36.29, "CCSD(T)": 37.76, "ZBL": 62.08, "Kr–C": 26.66, "Molière": 30.36}, {"distance_Å": 1.6, "r²SCAN": 24.36, "LDA": 22.89, "PBE0": 24.76, "ωB97M-V": 25.52, "Hartree–Fock": 27.32, "MP2": 24.14, "CCSD(T)": 25.51, "ZBL": 43.86, "Kr–C": 16.75, "Molière": 18.49}, {"distance_Å": 1.8, "r²SCAN": 10.58, "LDA": 9.5, "PBE0": 11.02, "ωB97M-V": 11.79, "Hartree–Fock": 13.28, "MP2": 10.61, "CCSD(T)": 11.72, "ZBL": 22.69, "Kr–C": 6.689, "Molière": 6.934}, {"distance_Å": 2.0, "r²SCAN": 4.296, "LDA": 3.514, "PBE0": 4.69, "ωB97M-V": 5.263, "Hartree–Fock": 6.497, "MP2": 4.491, "CCSD(T)": 5.186, "ZBL": 12.18, "Kr–C": 2.706, "Molière": 2.633}, {"distance_Å": 2.2, "r²SCAN": 1.457, "LDA": 0.795, "PBE0": 1.793, "ωB97M-V": 2.159, "Hartree–Fock": 3.146, "MP2": 1.768, "CCSD(T)": 2.08, "ZBL": 6.722, "Kr–C": 1.106, "Molière": 1.01}, {"distance_Å": 2.4, "r²SCAN": 0.245, "LDA": -0.328, "PBE0": 0.534, "ωB97M-V": 0.742, "Hartree–Fock": 1.49, "MP2": 0.527, "CCSD(T)": 0.672, "ZBL": 3.784, "Kr–C": 0.456, "Molière": 0.391}, {"distance_Å": 2.6, "r²SCAN": -0.197, "LDA": -0.707, "PBE0": -0.039, "ωB97M-V": 0.129, "Hartree–Fock": 0.72, "MP2": -0.059, "CCSD(T)": 0.075, "ZBL": 2.161, "Kr–C": 0.189, "Molière": 0.152}, {"distance_Å": 2.8, "r²SCAN": -0.358, "LDA": -0.756, "PBE0": -0.241, "ωB97M-V": -0.11, "Hartree–Fock": 0.379, "MP2": -0.251, "CCSD(T)": -0.139, "ZBL": 1.248, "Kr–C": 0.079, "Molière": 0.06}], "closest_approach": {"about": "The turning point of a head-on collision with that energy in the centre-of-mass frame, by interpolating each method's energies.", "values": [{"energy_eV": 1, "distance_Å": {"r²SCAN": 2.256, "LDA": 2.177, "PBE0": 2.306, "ωB97M-V": 2.349, "Hartree–Fock": 2.508, "MP2": 2.305, "CCSD(T)": 2.336, "ZBL": 2.881, "Kr–C": 2.223, "Molière": 2.202}, "formulas'_errors_in_%_of_r²SCAN's_distance": {"ZBL": 27.7, "Kr–C": -1.5, "Molière": -2.4}, "of_the_methods_but_Hartree–Fock": {"spread_in_%_of_r²SCAN's_distance": 7.6, "against_ZBL": "all stop the atoms closer together"}}, {"energy_eV": 3, "distance_Å": {"r²SCAN": 2.072, "LDA": 2.027, "PBE0": 2.096, "ωB97M-V": 2.129, "Hartree–Fock": 2.213, "MP2": 2.09, "CCSD(T)": 2.123, "ZBL": 2.482, "Kr–C": 1.977, "Molière": 1.973}, "formulas'_errors_in_%_of_r²SCAN's_distance": {"ZBL": 19.8, "Kr–C": -4.6, "Molière": -4.8}, "of_the_methods_but_Hartree–Fock": {"spread_in_%_of_r²SCAN's_distance": 4.9, "against_ZBL": "all stop the atoms closer together"}}, {"energy_eV": 10, "distance_Å": {"r²SCAN": 1.813, "LDA": 1.789, "PBE0": 1.823, "ωB97M-V": 1.842, "Hartree–Fock": 1.879, "MP2": 1.814, "CCSD(T)": 1.84, "ZBL": 2.066, "Kr–C": 1.712, "Molière": 1.725}, "formulas'_errors_in_%_of_r²SCAN's_distance": {"ZBL": 13.9, "Kr–C": -5.6, "Molière": -4.9}, "of_the_methods_but_Hartree–Fock": {"spread_in_%_of_r²SCAN's_distance": 2.9, "against_ZBL": "all stop the atoms closer together"}}, {"energy_eV": 30, "distance_Å": {"r²SCAN": 1.549, "LDA": 1.536, "PBE0": 1.552, "ωB97M-V": 1.559, "Hartree–Fock": 1.575, "MP2": 1.547, "CCSD(T)": 1.559, "ZBL": 1.714, "Kr–C": 1.475, "Molière": 1.502}, "formulas'_errors_in_%_of_r²SCAN's_distance": {"ZBL": 10.6, "Kr–C": -4.8, "Molière": -3.0}, "of_the_methods_but_Hartree–Fock": {"spread_in_%_of_r²SCAN's_distance": 1.4, "against_ZBL": "all stop the atoms closer together"}}, {"energy_eV": 100, "distance_Å": {"r²SCAN": 1.259, "LDA": 1.254, "PBE0": 1.26, "ωB97M-V": 1.262, "Hartree–Fock": 1.265, "MP2": 1.257, "CCSD(T)": 1.261, "ZBL": 1.369, "Kr–C": 1.222, "Molière": 1.263}, "formulas'_errors_in_%_of_r²SCAN's_distance": {"ZBL": 8.7, "Kr–C": -3.0, "Molière": 0.3}, "of_the_methods_but_Hartree–Fock": {"spread_in_%_of_r²SCAN's_distance": 0.6, "against_ZBL": "all stop the atoms closer together"}}, {"energy_eV": 300, "distance_Å": {"r²SCAN": 1.014, "LDA": 1.012, "PBE0": 1.014, "ωB97M-V": 1.015, "Hartree–Fock": 1.016, "MP2": 1.013, "CCSD(T)": 1.014, "ZBL": 1.094, "Kr–C": 0.999, "Molière": 1.051}, "formulas'_errors_in_%_of_r²SCAN's_distance": {"ZBL": 7.9, "Kr–C": -1.4, "Molière": 3.7}, "of_the_methods_but_Hartree–Fock": {"spread_in_%_of_r²SCAN's_distance": 0.3, "against_ZBL": "all stop the atoms closer together"}}, {"energy_eV": 1000, "distance_Å": {"r²SCAN": 0.775, "LDA": 0.774, "PBE0": 0.775, "ωB97M-V": 0.775, "Hartree–Fock": 0.775, "ZBL": 0.832, "Kr–C": 0.771, "Molière": 0.828}, "formulas'_errors_in_%_of_r²SCAN's_distance": {"ZBL": 7.3, "Kr–C": -0.5, "Molière": 6.8}, "of_the_methods_but_Hartree–Fock": {"spread_in_%_of_r²SCAN's_distance": 0.2, "against_ZBL": "all stop the atoms closer together"}}, {"energy_eV": 3000, "distance_Å": {"r²SCAN": 0.586, "LDA": 0.586, "PBE0": 0.586, "ωB97M-V": 0.586, "Hartree–Fock": 0.586, "ZBL": 0.625, "Kr–C": 0.583, "Molière": 0.635}, "formulas'_errors_in_%_of_r²SCAN's_distance": {"ZBL": 6.6, "Kr–C": -0.5, "Molière": 8.2}, "of_the_methods_but_Hartree–Fock": {"spread_in_%_of_r²SCAN's_distance": 0.1, "against_ZBL": "all stop the atoms closer together"}}]}, "momentum_transfer_cross_section": {"about": "The classical scattering integral of 1 − cos θ over the impact area, at that energy in the centre-of-mass frame, by our own quadrature. A calculated curve counts only where it's positive, so the pair's attraction is left out. The nuclear stopping is the energy that the moving atom loses to one at rest, integrated over the impact area, and so is that area times half its loss in a head-on collision. It's for the elements' mean masses, and leaves out electronic stopping.", "values": [{"energy_eV": 100, "area_Å²": {"r²SCAN": 5.66, "LDA": 5.61, "PBE0": 5.66, "ωB97M-V": 5.68, "Hartree–Fock": 5.73, "MP2": 5.64, "CCSD(T)": 5.68, "ZBL": 6.71, "Kr–C": 5.23, "Molière": 5.54}, "formulas'_errors_in_%_of_r²SCAN's_area": {"ZBL": 18.6, "Kr–C": -7.5, "Molière": -2.1}, "nuclear_stopping": {"Ta on Hg": {"energy_in_the_laboratory_eV": 190, "eV_Å²": {"r²SCAN": 537.0, "ZBL": 637.0}}, "Hg on Ta": {"energy_in_the_laboratory_eV": 211, "eV_Å²": {"r²SCAN": 595.0, "ZBL": 706.0}}}}, {"energy_eV": 300, "area_Å²": {"r²SCAN": 3.73, "LDA": 3.71, "PBE0": 3.73, "ωB97M-V": 3.73, "Hartree–Fock": 3.74, "MP2": 3.72, "CCSD(T)": 3.73, "ZBL": 4.35, "Kr–C": 3.58, "Molière": 3.91}, "formulas'_errors_in_%_of_r²SCAN's_area": {"ZBL": 16.5, "Kr–C": -4.0, "Molière": 4.8}, "nuclear_stopping": {"Ta on Hg": {"energy_in_the_laboratory_eV": 571, "eV_Å²": {"r²SCAN": 1060.0, "ZBL": 1240.0}}, "Hg on Ta": {"energy_in_the_laboratory_eV": 633, "eV_Å²": {"r²SCAN": 1180.0, "ZBL": 1370.0}}}}, {"energy_eV": 1000, "area_Å²": {"r²SCAN": 2.23, "LDA": 2.22, "PBE0": 2.23, "ωB97M-V": 2.23, "Hartree–Fock": 2.23, "ZBL": 2.57, "Kr–C": 2.2, "Molière": 2.5}, "formulas'_errors_in_%_of_r²SCAN's_area": {"ZBL": 15.4, "Kr–C": -1.4, "Molière": 12.1}, "nuclear_stopping": {"Ta on Hg": {"energy_in_the_laboratory_eV": 1902, "eV_Å²": {"r²SCAN": 2110.0, "ZBL": 2440.0}}, "Hg on Ta": {"energy_in_the_laboratory_eV": 2109, "eV_Å²": {"r²SCAN": 2340.0, "ZBL": 2710.0}}}}, {"energy_eV": 3000, "area_Å²": {"r²SCAN": 1.31, "LDA": 1.31, "PBE0": 1.31, "ωB97M-V": 1.31, "Hartree–Fock": 1.31, "ZBL": 1.5, "Kr–C": 1.3, "Molière": 1.53}, "formulas'_errors_in_%_of_r²SCAN's_area": {"ZBL": 14.4, "Kr–C": -0.7, "Molière": 16.7}, "nuclear_stopping": {"Ta on Hg": {"energy_in_the_laboratory_eV": 5706, "eV_Å²": {"r²SCAN": 3730.0, "ZBL": 4260.0}}, "Hg on Ta": {"energy_in_the_laboratory_eV": 6326, "eV_Å²": {"r²SCAN": 4130.0, "ZBL": 4730.0}}}}]}, "electronic_states": {"about": "In r²SCAN. The screening is the energy as a share of the bare nuclei's repulsion. The spin is the excess of electrons with one spin over those with the other, or 2S. Where S² is well over S(S + 1), the determinant mixes several spin states, and its spin needn't be the true ground state's. Other methods' spins are given where their lowest configuration's differs. A dipole is positive if the second atom's end is. The next configuration's energy is over the lowest's, and is given only where one that was run lies within 1 eV. It has to differ in its numbers of σ, π, δ or φ electrons, or of doubly filled orbitals.", "values": [{"distance_Å": 0.45, "screening": 0.0412, "electrons": "49 σ, 64 π, 32 δ, 8 φ", "spin": 1, "S²": 0.75, "highest_filled_level_eV": -3.34, "dipole_D": -1.91, "next_configuration_eV": 0.08, "starts_tried": 19}, {"distance_Å": 0.5, "screening": 0.0321, "electrons": "51 σ, 64 π, 30 δ, 8 φ", "spin": 3, "S²": 3.76, "highest_filled_level_eV": -3.91, "dipole_D": -2.29, "starts_tried": 23}, {"distance_Å": 0.6, "screening": 0.0196, "electrons": "51 σ, 64 π, 30 δ, 8 φ", "spin": 3, "S²": 3.76, "highest_filled_level_eV": -4.18, "dipole_D": -3.65, "next_configuration_eV": 0.8, "starts_tried": 25}, {"distance_Å": 0.7, "screening": 0.0126, "electrons": "52 σ, 63 π, 30 δ, 8 φ", "spin": 3, "S²": 3.84, "highest_filled_level_eV": -4.35, "dipole_D": -6.11, "spin_in_other_methods": {"Hartree–Fock": 5}, "next_configuration_eV": 0.04, "starts_tried": 20}, {"distance_Å": 0.8, "screening": 0.00832, "electrons": "53 σ, 62 π, 30 δ, 8 φ", "spin": 5, "S²": 8.76, "highest_filled_level_eV": -4.48, "dipole_D": -0.61, "spin_in_other_methods": {"LDA": 3, "ωB97M-V": 3}, "next_configuration_eV": 0.12, "starts_tried": 21}, {"distance_Å": 0.9, "screening": 0.00558, "electrons": "53 σ, 62 π, 30 δ, 8 φ", "spin": 5, "S²": 8.76, "highest_filled_level_eV": -4.48, "dipole_D": -0.4, "next_configuration_eV": 0.33, "starts_tried": 20}, {"distance_Å": 1.0, "screening": 0.00381, "electrons": "53 σ, 62 π, 30 δ, 8 φ", "spin": 5, "S²": 8.76, "highest_filled_level_eV": -4.61, "dipole_D": -0.6, "next_configuration_eV": 0.66, "starts_tried": 17}, {"distance_Å": 1.1, "screening": 0.00263, "electrons": "53 σ, 62 π, 30 δ, 8 φ", "spin": 5, "S²": 8.76, "highest_filled_level_eV": -4.82, "dipole_D": -1.07, "starts_tried": 17}, {"distance_Å": 1.2, "screening": 0.00184, "electrons": "53 σ, 62 π, 30 δ, 8 φ", "spin": 5, "S²": 8.76, "highest_filled_level_eV": -5.04, "dipole_D": -1.71, "starts_tried": 18}, {"distance_Å": 1.3, "screening": 0.0013, "electrons": "53 σ, 62 π, 30 δ, 8 φ", "spin": 5, "S²": 8.76, "highest_filled_level_eV": -4.95, "dipole_D": -2.38, "starts_tried": 16}, {"distance_Å": 1.4, "screening": 0.000921, "electrons": "53 σ, 62 π, 30 δ, 8 φ", "spin": 5, "S²": 8.76, "highest_filled_level_eV": -4.62, "dipole_D": -2.91, "starts_tried": 16}, {"distance_Å": 1.5, "screening": 0.000654, "electrons": "53 σ, 62 π, 30 δ, 8 φ", "spin": 5, "S²": 8.76, "highest_filled_level_eV": -4.35, "dipole_D": -3.09, "starts_tried": 16}, {"distance_Å": 1.6, "screening": 0.000463, "electrons": "53 σ, 62 π, 30 δ, 8 φ", "spin": 5, "S²": 8.76, "highest_filled_level_eV": -4.18, "dipole_D": -2.85, "next_configuration_eV": 0.93, "starts_tried": 16}, {"distance_Å": 1.8, "screening": 0.000226, "electrons": "53 σ, 62 π, 30 δ, 8 φ", "spin": 5, "S²": 8.76, "highest_filled_level_eV": -3.86, "dipole_D": -1.89, "next_configuration_eV": 0.55, "starts_tried": 17}, {"distance_Å": 2.0, "screening": 0.000102, "electrons": "53 σ, 62 π, 30 δ, 8 φ", "spin": 5, "S²": 8.76, "highest_filled_level_eV": -3.57, "dipole_D": -1.11, "spin_in_other_methods": {"ωB97M-V": 3, "CCSD(T)": 3}, "next_configuration_eV": 0.33, "starts_tried": 21}, {"distance_Å": 2.2, "screening": 3.81e-05, "electrons": "53 σ, 62 π, 30 δ, 8 φ", "spin": 5, "S²": 8.76, "highest_filled_level_eV": -3.42, "dipole_D": -0.57, "spin_in_other_methods": {"LDA": 3, "ωB97M-V": 3, "CCSD(T)": 3}, "next_configuration_eV": 0.19, "starts_tried": 21}, {"distance_Å": 2.4, "screening": 6.99e-06, "electrons": "53 σ, 62 π, 30 δ, 8 φ", "spin": 5, "S²": 8.76, "highest_filled_level_eV": -3.34, "dipole_D": -0.21, "spin_in_other_methods": {"LDA": 3, "ωB97M-V": 3, "MP2": 3, "CCSD(T)": 3}, "next_configuration_eV": 0.09, "starts_tried": 21}, {"distance_Å": 2.6, "screening": -6.08e-06, "electrons": "53 σ, 62 π, 30 δ, 8 φ", "spin": 5, "S²": 8.76, "highest_filled_level_eV": -3.28, "dipole_D": 0.02, "spin_in_other_methods": {"LDA": 3, "PBE0": 3, "ωB97M-V": 3, "MP2": 3, "CCSD(T)": 3}, "next_configuration_eV": 0.0, "starts_tried": 21}, {"distance_Å": 2.8, "screening": -1.19e-05, "electrons": "54 σ, 62 π, 29 δ, 8 φ", "spin": 3, "S²": 3.8, "highest_filled_level_eV": -4.28, "dipole_D": 0.79, "spin_in_other_methods": {"Hartree–Fock": 5}, "next_configuration_eV": 0.06, "starts_tried": 24}]}, "convergence_with_the_basis": [{"distance_Å": 0.6, "r²SCAN_eV": {"double_zeta": 2782.8, "triple_zeta": 2750.5, "quadruple_zeta": 2743.6}, "triple_over_quadruple_in_%": 0.3}, {"distance_Å": 1.0, "r²SCAN_eV": {"double_zeta": 328.0, "triple_zeta": 320.3, "quadruple_zeta": 317.1}, "triple_over_quadruple_in_%": 1.0}, {"distance_Å": 1.6, "r²SCAN_eV": {"double_zeta": 24.94, "triple_zeta": 24.36, "quadruple_zeta": 24.08}, "triple_over_quadruple_in_%": 1.2}, {"distance_Å": 2.0, "r²SCAN_eV": {"double_zeta": 4.462, "triple_zeta": 4.296, "quadruple_zeta": 4.259}, "triple_over_quadruple_in_%": 0.9}], "against_VASP": {"about": "How close VASP's PAW files can come. These are other runs than those above: r²SCAN without spin and with Fermi smearing of 0.3 eV, for the pair and its atoms, so that both codes treat spin and occupations alike. The values are free energies. VASP had its PBE-made files, a cubic box of 11 Å and the stated cutoff. Its error is against PySCF with all electrons, and includes those of its frozen cores, its overlapping spheres, its cutoff and its box, and that of PySCF's basis. The box's reached 3.5% in tests with Cs, at 3 eV. VASP's error is given as a percentage only where the all-electron repulsion is over 3 eV. A null is a run that didn't converge or finish, as VASP's may not where its spheres overlap far.", "values": [{"distance_Å": 1.2, "all_electrons_eV": 129.2, "VASP_eV": {"Ta and Hg at 400 eV": 63.92, "Ta_pv and Hg at 400 eV": 121.3, "Ta_sv_GW and Hg_sv_GW at 900 eV": 136.7}, "error_in_%": {"Ta and Hg at 400 eV": -50.5, "Ta_pv and Hg at 400 eV": -6.2, "Ta_sv_GW and Hg_sv_GW at 900 eV": 5.8}}, {"distance_Å": 1.3, "all_electrons_eV": 84.17, "VASP_eV": {"Ta and Hg at 400 eV": 46.12, "Ta_pv and Hg at 400 eV": 83.61, "Ta_sv_GW and Hg_sv_GW at 900 eV": 88.68}, "error_in_%": {"Ta and Hg at 400 eV": -45.2, "Ta_pv and Hg at 400 eV": -0.7, "Ta_sv_GW and Hg_sv_GW at 900 eV": 5.3}}, {"distance_Å": 1.4, "all_electrons_eV": 55.4, "VASP_eV": {"Ta and Hg at 400 eV": 33.84, "Ta_pv and Hg at 400 eV": 57.16, "Ta_sv_GW and Hg_sv_GW at 900 eV": 57.65}, "error_in_%": {"Ta and Hg at 400 eV": -38.9, "Ta_pv and Hg at 400 eV": 3.2, "Ta_sv_GW and Hg_sv_GW at 900 eV": 4.1}}, {"distance_Å": 1.5, "all_electrons_eV": 36.68, "VASP_eV": {"Ta and Hg at 400 eV": 24.78, "Ta_pv and Hg at 400 eV": 38.58, "Ta_sv_GW and Hg_sv_GW at 900 eV": 37.7}, "error_in_%": {"Ta and Hg at 400 eV": -32.4, "Ta_pv and Hg at 400 eV": 5.2, "Ta_sv_GW and Hg_sv_GW at 900 eV": 2.8}}, {"distance_Å": 1.6, "all_electrons_eV": 24.29, "VASP_eV": {"Ta and Hg at 400 eV": 17.9, "Ta_pv and Hg at 400 eV": 25.74, "Ta_sv_GW and Hg_sv_GW at 900 eV": 24.78}, "error_in_%": {"Ta and Hg at 400 eV": -26.3, "Ta_pv and Hg at 400 eV": 5.9, "Ta_sv_GW and Hg_sv_GW at 900 eV": 2.0}}, {"distance_Å": 1.8, "all_electrons_eV": 10.39, "VASP_eV": {"Ta and Hg at 400 eV": 8.737, "Ta_pv and Hg at 400 eV": 11.03, "Ta_sv_GW and Hg_sv_GW at 900 eV": 10.54}, "error_in_%": {"Ta and Hg at 400 eV": -15.9, "Ta_pv and Hg at 400 eV": 6.1, "Ta_sv_GW and Hg_sv_GW at 900 eV": 1.5}}, {"distance_Å": 2.0, "all_electrons_eV": 4.025, "VASP_eV": {"Ta and Hg at 400 eV": 3.711, "Ta_pv and Hg at 400 eV": 4.324, "Ta_sv_GW and Hg_sv_GW at 900 eV": 4.081}, "error_in_%": {"Ta and Hg at 400 eV": -7.8, "Ta_pv and Hg at 400 eV": 7.4, "Ta_sv_GW and Hg_sv_GW at 900 eV": 1.4}}, {"distance_Å": 2.2, "all_electrons_eV": 1.181, "VASP_eV": {"Ta and Hg at 400 eV": 1.18, "Ta_pv and Hg at 400 eV": 1.335, "Ta_sv_GW and Hg_sv_GW at 900 eV": 1.213}}, {"distance_Å": 2.4, "all_electrons_eV": -0.009, "VASP_eV": {"Ta and Hg at 400 eV": 0.034, "Ta_pv and Hg at 400 eV": 0.08, "Ta_sv_GW and Hg_sv_GW at 900 eV": 0.022}}]}, "notes_on_the_results": {"doubts": ["At 2 Å a coupled-cluster amplitude is over 0.25, so one determinant describes the pair poorly, and MP2 and CCSD(T) are less sure there."]}, "run_times": ["a free atom's levels in PySCF, in r²SCAN and then Hartree–Fock, to choose its frozen core, 2 runs (1 atoms): 8 to 37 s each on 16 vCPUs (AMD EPYC).", "all-electron runs of a free atom in PySCF: a search of its configurations in r²SCAN, and then LDA, PBE0, ωB97M-V, Hartree–Fock, MP2 and CCSD(T), 2 runs (1 atoms): 48 to 388 s each on 16 vCPUs (Intel Xeon).", "all-electron runs of the pair at each distance in PySCF: a search of its configurations in r²SCAN, and then LDA, PBE0, ωB97M-V, Hartree–Fock, MP2 and CCSD(T) (2 atoms): 22,066 s on 32 vCPUs (AMD EPYC).", "a search of the pair's configurations, in all-electron Hartree–Fock in PySCF (2 atoms): 27,865 s on 32 vCPUs (Intel Xeon).", "all-electron runs of a free atom in PySCF, from each high-spin filling of its s and d orbitals: r²SCAN, LDA, PBE0, ωB97M-V, Hartree–Fock, MP2 and CCSD(T) (1 atoms): 281 s on 16 vCPUs (Intel Xeon).", "all-electron r²SCAN single points without spin in PySCF, of the pair and its atoms (2 atoms): 680 s on 16 vCPUs (Intel Xeon)."]}